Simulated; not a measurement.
{"formula": "Ba2AlIr3O12", "space_group": "R-3m", "property": "orbital make-up of the electronic states", "method": {"name": "r²SCAN, with Löwdin's projections of the states", "program": "our DFT code", "known_error": "In our tests on 61 crystals, our DFT code and VASP agreed within 0.05 eV on a centre and 1 point on a share nine times in ten, but another choice of orbitals often changes a share by 10 to 60% of itself, and typically moves a centre by 0.1 eV, or by 0.3 for an early metal's d and 0.7 for a metal's p."}, "notes": ["Our DFT code projects the states on free atoms' orbitals, made orthogonal by Löwdin's method, and our own script averages over energy, so counts and shares are approximate.", "A shell's centre is the mean energy of the middle 80% of its filled states, over all its element's atoms, and its marks are the means around their 10% and 90% points. Its count includes its share of the bonds, so a formally empty shell has one too.", "What a shell has below the lowest energy that is counted, as in the 2s bands of N, O and F, is left out, so its count can be short.", "Energies are from the Fermi level, and states are counted down to −12 eV, or −17 for Ba 5p. A shell may have gaps between its marks, so its centre is a mean and needn't be a level. Weight in a distant band can pull a mark far out, and the centre too.", "Densities of states are of both spins, and are converged to about 5%, except beside narrow peaks and in dips. Those at the Fermi level are averaged over about 0.1 eV, so beside a steep edge they take in its tail.", "The rest of the states lies in shells that aren't named, such as most elements' outer s, or in no orbital, as between the atoms. Most metals' empty p shells aren't projected on, so their neighbours' counts and shares take in part of that weight.", "The empty d shell of Ba is projected on for the shares, and not for the counts.", "The d shell of Ba is wide enough to take in part of the neighbours' states, so its weight at the Fermi level can be too high.", "These states are calculated without spin–orbit coupling, which would split Ba 5p and Ir 5d.", "The remaining notes are on the crystal's structure and ground state.", "Without a U, r²SCAN can turn an insulating oxide or halide with moments into a metal.", "The magnetic orders were compared without spin–orbit coupling, which is strong on Ir, and can change which is lowest.", "r²SCAN can give a metal moments that are too large, or that the real one lacks, and can choose the wrong order."], "caution": "The crystal's structure or ground state is in some doubt; see the notes after the results.", "structure": {"cell": {"a": 7.112, "c": 16.808}, "sites": [["Ba", "6c", 0, 0, 0.3499], ["Al", "3a", 0, 0, 0], ["Ir", "9d", 0.5, 0, 0.5], ["O", "18h", 0.1249, 0.8751, 0.9396], ["O", "18h", 0.1318, 0.8682, 0.2014]], "relaxed_in": "r²SCAN", "starting_structure": "a calculated one from the Alexandria database"}, "values": {"filled_shells": {"Ba 5p": {"electrons_per_atom": 5.9, "centre_eV": -12.56, "lower_mark_eV": -12.7, "upper_mark_eV": -12.4}, "Al 3p": {"electrons_per_atom": 0.6, "centre_eV": -5.57, "lower_mark_eV": -7.8, "upper_mark_eV": -2.5}, "Ir 5d": {"electrons_per_atom": 6.1, "centre_eV": -4.96, "lower_mark_eV": -7.8, "upper_mark_eV": -0.7}, "O 2p": {"electrons_per_atom": 4.9, "centre_eV": -3.74, "lower_mark_eV": -7.2, "upper_mark_eV": -1.3}}, "states_at_the_fermi_level_per_eV_per_atom": 0.11, "mean_states_per_eV_per_atom_in_ranges_from_the_fermi_level": {"−1.5 to 0 eV": 0.4, "−0.3 to 0 eV": 0.17, "0 to 0.3 eV": 0.37, "0 to 1.5 eV": 0.3}, "shares_at_the_fermi_level_percent": {"Ir 5d": 48, "O 2p": 46, "Ba 5d": 3, "the rest": 3}, "states_at_the_fermi_level_per_eV_per_atom_of_its_element": {"Ba 5d": 0.031, "Al 3p": 0.003, "Ir 5d": 0.31, "O 2p": 0.074}}, "ground_state": {"method": "r²SCAN", "program": "our DFT code", "energy_above_hull_meV_per_atom": 77, "magnetic_order": "antiferromagnetic"}, "notes_on_the_results": {"notes": ["Within 1.5 eV of the Fermi level the density of states, per eV and atom and averaged over about 0.1 eV, is highest (0.74) at −0.70 eV. It stays above half of that from −1.18 to −0.33 eV. Within 1.5 eV of the Fermi level it is lowest (0.000) at the upper end of that range.", "The remaining notes are on the crystal's structure and ground state.", "In its magnetic order, a distortion shifts atoms by up to 0.10 Å, which is averaged out in the structure that is given.", "Spin–orbit coupling takes the ground state's density of states at the Fermi level from 0.11 to 0.19 per eV per atom."]}, "run_times": {"this_property": ["Our DFT code, r²SCAN single point with density of states, 2 runs (36 atoms, 6×6×6 k-mesh, 12×12×12 k-mesh for the density of states, spin-polarised): 8.0 to 18 min each on 16 vCPUs.", "Of these, the runs added for the analysis of the shells (methods run: r²SCAN) used 4.9 vCPU-hours.", "Of these, the runs added for the analysis of the Fermi level (methods run: r²SCAN) used 2.1 vCPU-hours.", "A calculation may also rest on runs that weren't added for it."]}}